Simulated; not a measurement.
{"formula": "Sr2IrCuIn4", "space_group": "Amm2", "property": "electric field gradients and quadrupole couplings", "method": {"name": "r²SCAN", "program": "dft", "known_error": "These runs use's own PAW data, which differ from the ground state's."}, "notes": ["The gradients are for atoms at rest. Vzz is the tensor's principal value of largest size. A coupling is the size of eQVzz/h, for the isotope's tabulated quadrupole moment Q (Stone, IAEA, INDC(NDS)-0833, 2021). A site's number counts its element's sites in the structure's order.", "Spin–orbit coupling is left out, which can move the gradients at and beside Ir and In. In our tests it moved some heavy elements' by next to nothing, and Bi's in Bi₂Se₃ by over half."], "caution": "Some of these results are doubtful; see the notes after them.", "values": {"sites": {"Sr1": {"Vzz_1e21_V_per_m2": -6.87, "asymmetry": 0.87, "isotope": "87Sr", "quadrupole_coupling_size_MHz": 50.7, "highest_NQR_line_MHz": 7.9}, "Sr2": {"Vzz_1e21_V_per_m2": 4.93, "asymmetry": 0.38, "isotope": "87Sr", "quadrupole_coupling_size_MHz": 36.4, "highest_NQR_line_MHz": 5.99}, "Ir": {"Vzz_1e21_V_per_m2": 13.4, "asymmetry": 0.26, "Vzz_axis": "along c (towards a neighbouring Sr)", "isotope": "191Ir", "quadrupole_coupling_size_MHz": 264, "highest_NQR_line_MHz": 134}, "Cu": {"Vzz_1e21_V_per_m2": -1.42, "asymmetry": 0.35, "isotope": "63Cu", "quadrupole_coupling_size_MHz": 7.53, "highest_NQR_line_MHz": 3.84}, "In1": {"Vzz_1e21_V_per_m2": 12.7, "asymmetry": 0.2, "isotope": "115In", "quadrupole_coupling_size_MHz": 237, "highest_NQR_line_MHz": 39.4}, "In2": {"Vzz_1e21_V_per_m2": 8.77, "asymmetry": 0.86, "isotope": "115In", "quadrupole_coupling_size_MHz": 164, "highest_NQR_line_MHz": 25.6}}}, "structure": {"cell": {"a": 7.803, "b": 4.443, "c": 11.204}, "sites": [["Sr", "2a", 0, 0, 0], ["Sr", "2b", 0.5, 0, 0.1142], ["Ir", "2a", 0, 0, 0.2769], ["Cu", "2b", 0.5, 0, 0.8349], ["In", "4c", 0.1969, 0, 0.7162], ["In", "4c", 0.3064, 0, 0.4017]], "relaxed_in": "r²SCAN", "starting_structure": "a calculated one from the Open Quantum Materials Database"}, "ground_state": {"method": "r²SCAN", "program": "dft", "energy_above_hull_meV_per_atom": 38, "magnetic_order": "none"}, "notes_on_the_results": {"notes": ["By Löwdin's projections in the DFT code, Ir's d orbitals hold 8.27 electrons, and dxy + dx²−y² − (dxz + dyz)/2 − dz² is −0.12, with z along the axis of Vzz. These counts move charge from anions to cations, so they compare only between sites with like neighbours, and to about 0.03 electron. A positive imbalance makes Vzz more positive, but uneven p orbitals, which aren't counted, often outweigh it.", "The gradient at Ir is less sure than the known error says.", "At Sr1, Sr2, Cu, In1 and In2, a coarser mesh of k-points may change the gradient by up to a quarter, or by 0.04 × 10²¹ V/m² where it is small.", "Where the asymmetry is near 1, Vzz's sign and axis say little."]}, "run_times": {"this_property": ["r²SCAN single point with electric field gradients (8 atoms, 2,160 k-points): 1.9 min on 4 vCPUs (Intel Xeon).", "r²SCAN single point with electric field gradients on a coarser k-mesh as a check (8 atoms, 960 k-points): 51 s on 4 vCPUs (Intel Xeon).", "r²SCAN single point (8 atoms, 540 k-points): 63 s on 4 vCPUs (AMD EPYC).", "Together these used 15 vCPU-minutes."]}}